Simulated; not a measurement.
{"formula": "Ni0.238Co0.762Si2", "space_group": "Fm-3m", "property": "random alloy", "of": {"alloy": "Ni1-xCoxSi2", "x": 0.762}, "method": {"name": "r²SCAN on a special quasirandom cell of 63 atoms, at 0 K and without the entropy of mixing", "program": "The DFT code, and icet 4.0 for the arrangement", "known_error": "We have no test on such alloys, and in our tests on six alloys of two metals, the mixing energy missed the measured or fitted one by 17 meV per atom on average, and by 48 in Cu–Au."}, "notes": ["Neither end member was found to have moments, and the cell was calculated without spin.", "The distances are means over each shared site's 8 nearest atoms.", "The formation energy is relative to ferromagnetic fcc Co (lower in r²SCAN than its usual form), ferromagnetic fcc Ni and diamond Si.", "Our list of phases has no other structure of this formula, so none was compared.", "r²SCAN puts the magnetic metals Cr, Fe and Co too low in energy beside many of their compounds, so one that has been made can seem unstable, most of all where that element is among its competing phases. In our tests, the formation energies of CoSb, Co₂P, Zr₂Co, HfCo₂, FeGe, FeSi and Cr₃Si lay about 0.1 to 0.2 eV per atom above measured ones, but those of Pt's alloys with Cr or Fe (CrPt₃, FePt, FePt₃ and Fe₃Pt) lay about as far below."], "structure": {"cell": {"a": 5.323}, "sites": [[{"Ni": 0.238, "Co": 0.762}, "4a", 0, 0, 0], ["Si", "8c", 0.25, 0.25, 0.25]], "relaxed_in": "r²SCAN", "starting_structure": "one between the relaxed NiSi2 and CoSi2, both begun in the structure of NiSi2, which is a measured one from the Crystallography Open Database"}, "values": {"mixing_energy_meV_per_atom": -29.9, "interaction_parameter_eV_per_shared_site": -0.495, "formation_energy_eV_per_atom": -0.419, "density_g_per_cm3": 5.07, "volume_Å3_per_atom": 12.57, "volume_above_vegards_law_percent": -0.5, "mean_nearest_neighbour_distances_Å": {"Ni–Si": 2.33, "Co–Si": 2.3}}, "ground_state": {"method": "r²SCAN", "program": "dft", "energy_above_hull_meV_per_atom": 0}, "notes_on_the_results": {"notes": ["Among measured and predicted phases the hull is of CoSi2 (Fm-3m) and CoNiSi4 (R-3m), and lies 22 meV per atom below the end members in this structure, from which the mixing energy is taken. The alloy lies below that hull.", "The mixing energy takes the end members on the cell's own k-points, and would be −29.7 meV per atom with them on their usual meshes. In our tests on small cells of metals, the k-points left errors of up to 4 meV per atom in the mixing energy.", "The structure is the supercell's average, in NiSi2's symmetry, and the atoms lie up to 0.04 Å from its sites. A learned potential took the relaxation's first steps, and DFT finished it."]}, "run_times": {"this_property": ["r²SCAN single point, 10 runs (3 atoms): from 3 s (9×9×9 k-mesh, light settings) to 18 s (2,625 k-points) on 4 vCPUs, summing to 80 s.", "r²SCAN single point (63 atoms, 5×5×5 k-mesh): 10 min on 16 vCPUs (Intel Xeon).", "r²SCAN relaxation, 4 runs (3 atoms): from 6 s (1,024 k-points, 4 steps) to 27 s (5,488 k-points, 4 steps) on 4 vCPUs, summing to 50 s.", "r²SCAN relaxation (63 atoms, 4×4×4 k-mesh, 4 steps): 23 min on 16 vCPUs (AMD EPYC).", "r²SCAN single point with band energies, 2 runs (3 atoms): 3 s (10×10×10 k-mesh, bands at 177 k-points) and 4 s (11×11×11 k-mesh, bands at 182 k-points) on 4 vCPUs.", "The learned potential PET-OMat, first guess at the structure, which DFT may not use (3 atoms): 9 s on 4 vCPUs (AMD EPYC).", "The learned potential PET-MAD, relaxations of the shaken end members, with the choice of their supercell (63 atoms): 54 s on 4 vCPUs (AMD EPYC).", "icet and the learned potential PET-MAD, search for a special quasirandom structure, and its relaxation to start DFT from (63 atoms): 40 s on 4 vCPUs (AMD EPYC).", "Together these used 9.1 vCPU-hours.", "Its runs, timed or not, include those on its pure end members."]}}